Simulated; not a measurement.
{"film": "amorphous In–Ga–Zn oxide (In:Ga:Zn = 1:2:1)", "defect": "an oxygen vacancy", "method": "Plane-wave PAW DFT in VASP 6.6.1, with the potentials In_d, Ga_d_GW, Zn, O and H, at 450 eV, in a periodic amorphous cell of about 72 metal atoms, made self-consistent at the one k-point (¼, ¼, ¼). Each run begins with a rough one in PBEsol, which in a charged cell gives a BRMIX warning, as it starts from neutral atoms. Every run is a single point at a structure that r²SCAN relaxed in our DFT code, in a cell that a learned potential had quenched. A defect's structure is a minimum from a search about one site. It needn't be the lowest there, nor its charge the stable one. The cell has one defect for about 100 O, and a uniform background cancels any charge. Its O are matched to the perfect film's by the least movement, which also names any vacant site, and a distance from the defect is from the nearest of that site and its H. r²SCAN and LAK are meta-GGAs, and HSE06 is a screened hybrid. A quadrupole coupling, as NMR sees it, is C_Q = eQV_zz/h, where V_zz is the largest principal value in size of the electric field gradient at the nucleus, with the atoms at rest and no spin. η is that tensor's asymmetry, from 0 to 1, and near 1 the sign of C_Q means little. Q is 2.85783 for ²H, −25.58 for ¹⁷O, 772 for ¹¹⁵In, 107 for ⁷¹Ga and 122 for ⁶⁷Zn, in mb (Pyykkö, Mol. Phys. 116, 1328, 2018), the last good to 8%. The cores are frozen, so their polarisation is left out. The atoms described are any H, any hydroxyl's O, the nearest metal to any H on metal and, where electrons are trapped, the nearby metal or pair of metals whose spheres gain most s electrons in r²SCAN. Beside an H, those must also match the metals that hold the electrons in our DFT code. If that leaves no O or no metal, the most changed one is added, which is that within 4 Å whose 1s level the defect moves most, up or down. In, Ga and Zn count as bonded to O within 2.65, 2.35 and 2.5 Å, and to H within 2.45, 2.2 and 2.25, and H to O within 1.3.", "film's_making": "The film is modelled by 8 cubic, periodic and stoichiometric cells of 171 atoms, with no surface and no hydrogen of their own. A learned potential cooled each from a melt, at 10 K/ps from 1,900 to 700 K, at no pressure. r²SCAN relaxed the cells to zero pressure, though a cube keeps a shear stress of about 1 GPa, and aged them: it put a vacancy (neutral, and +2) or a proton at each O, or a hydride beside each metal atom, relaxed, undid that and relaxed again, and kept any form that was over 0.04 eV lower with no O–O or metal–metal bond. A wider search can still find lower ones. A sputtered or ALD film isn't made so, and its structure may differ.", "known_errors": "Against PySCF's r²SCAN with all electrons in 11 small molecules, the gradients at In, Ga and Zn were on average 10 to 12% too small with the usual potentials, and 2 to 4% with semicore ones, which free the next s and p shells. With either they were about 4% too small at O, and 3% too large at H. In four cells of amorphous InGaZnO₄, semicore potentials raised In's by 10%, Ga's by 9% and Zn's by 4%. No value here is corrected for that. In five defects' cells with the usual potentials, a cutoff of 600 eV or four k-points moved an element's in r²SCAN by under 1% on average. No larger cell was tried, and no second code has repeated a film.", "lab_check": "Against seven measured couplings of Zn, Ga and O in crystalline oxides and hydroxides, r²SCAN's median miss was 20%, which misses our bar of 15%, LAK's 20% and HSE06's 18%. r²SCAN's were 20 to 26% too small at three Ga, 43% at the one Zn, and up to 17% too large at three O. With semicore potentials, which we tried afterwards, its median miss was 18%. We found none at In or H, or in a film.", "series": "Quadrupole couplings: oxygen vacancies in amorphous In–Ga–Zn oxide (In:Ga:Zn = 1:2:1)", "cell": {"name": "cell 2, site 124, from a later search", "atoms_with_no_defect": "In18 Ga36 Zn18 O99", "side_Å": 12.88, "film's_density_g/cm³": 5.66}, "charge": "+2", "metals_about_the_vacant_site_in_the_perfect_film": "In2GaZn", "atoms_within_4_Å_of_the_defect_or_described_below,_by_their_numbers_in_this_cell,_xyz_in_Å": "the vacant site: 0.00 0.00 0.00; O 141: 0.63 -0.60 1.92; Ga 36: -0.60 -1.72 1.09; In 9: 0.53 1.42 1.67; O 75: -0.93 2.24 0.46; O 134: -2.18 -1.00 0.65; Zn 60: -2.49 0.84 0.30; O 104: 0.42 -2.62 -0.10; O 118: 0.60 -1.05 -2.73; O 77: 2.46 1.55 0.93; O 137: -2.19 -0.52 -2.11; In 5: 1.99 -1.88 -1.50; O 105: 2.19 1.23 -2.03; O 129: -0.56 1.98 -2.55; Zn 70: 2.48 -1.21 1.78; Ga 32: -0.45 3.10 -1.13; Ga 31: 0.60 0.74 -3.33; O 152: 3.27 -1.47 0.00; Ga 19: 2.62 2.41 -0.71; O 103: -3.07 1.83 -1.26; Ga 42: -1.18 -1.55 -3.29; O 92: -2.77 1.51 2.20; O 149: -0.96 -2.70 2.64; Ga 25: -2.32 1.19 -2.93", "nuclei": [{"nucleus": "¹⁷O of atom 75", "is": "the most changed O within 4 Å", "neighbours_(and_how_many_O_each_metal_has)": "Ga at 1.88 Å (4 O), In at 2.07 Å (4 O), Zn at 2.09 Å (4 O), Ga at 2.11 Å (5 O)", "from_the_defect_Å": 2.47, "in_the_perfect_film": "Ga at 1.85 Å (4 O), Ga at 1.96 Å (5 O), Zn at 2.08 Å (5 O), In at 2.19 Å (5 O)", "moved_from_there_Å": 0.24, "in_the_perfect_film_in_r²SCAN": {"C_Q_MHz": 3.0, "η": 0.99}, "C_Q_MHz": {"r²SCAN": 3.38, "LAK": 3.22, "HSE06": 3.54}, "η": {"r²SCAN": 0.46, "LAK": 0.43, "HSE06": 0.49}}, {"nucleus": "¹¹⁵In of atom 9", "is": "the most changed metal within 4 Å", "neighbours": "O at 2.03, 2.05, 2.07 and 2.07 Å; nearest metal Zn at 3.27 Å", "from_the_defect_Å": 2.26, "in_the_perfect_film": "O at 2.07, 2.10, 2.11, 2.13 and 2.19 Å; nearest metal Zn at 2.97 Å", "moved_from_there_Å": 0.2, "in_the_perfect_film_in_r²SCAN": {"C_Q_MHz": -219, "η": 0.7}, "C_Q_MHz": {"r²SCAN": -183, "LAK": -179, "HSE06": -192}, "η": {"r²SCAN": 0.26, "LAK": 0.27, "HSE06": 0.25}}], "other_atoms_within_4_Å": {"columns": "the atom (and its neighbours), its distance from the defect in Å, C_Q in MHz in the perfect film in r²SCAN, the same here in r²SCAN, LAK and HSE06, and η here in r²SCAN", "rows": ["O 141 (InGaZn, was InGaZn2) 2.11 2.12 4.17 3.84 4.37 0.27", "Ga 36 (4 O, was 5 O) 2.13 13.2 -18.4 -18.4 -19.2 0.84", "O 134 (GaZn2, was InGaZn2) 2.48 2.14 3.65 3.40 3.79 0.88", "Zn 60 (4 O, was 5 O) 2.64 22.5 25.9 26.4 -26.8 1.00", "O 104 (In2Ga) 2.66 3.56 4.42 4.13 4.63 0.29", "O 118 (InGa2) 2.98 4.59 5.66 5.24 5.91 0.45", "O 77 (InGa2) 3.05 5.20 5.67 5.29 5.90 0.35", "O 137 (InGa2) 3.09 4.32 4.47 4.18 4.68 0.08", "In 5 (5 O) 3.12 -268 -357 -354 -377 0.49", "O 105 (InGa2, was In2Ga) 3.23 -3.92 -4.80 -4.47 -4.97 0.82", "O 129 (Ga3) 3.27 5.22 4.77 4.35 5.04 0.75", "Zn 70 (4 O) 3.28 16.4 15.1 15.5 15.5 0.76", "Ga 32 (4 O) 3.33 10.7 14.1 14.2 14.5 0.48", "Ga 31 (5 O, was 4 O) 3.47 17.7 14.0 14.3 14.4 0.60", "O 152 (InGaZn) 3.59 5.61 5.35 5.02 5.54 0.36", "Ga 19 (4 O) 3.63 13.3 -16.4 -16.5 -17.2 0.87", "O 103 (Ga2Zn) 3.79 4.71 4.96 4.67 5.11 0.24", "Ga 42 (5 O) 3.83 12.7 11.2 11.2 11.6 0.60", "O 92 (Ga2Zn) 3.84 -4.08 -4.79 -4.51 -5.01 0.98", "O 149 (Ga2Zn) 3.90 5.04 5.81 5.50 5.97 0.27", "Ga 25 (5 O) 3.93 -30.1 -27.7 -28.1 -28.9 0.27"]}, "run_times": ["r²SCAN ground state, with core levels and field gradients, in VASP, 2 runs (170 to 171 atoms): 745 to 1,120 s each on 16 vCPUs (AMD EPYC, Intel Xeon).", "LAK ground state, with core levels and field gradients, in VASP (170 atoms): 783 s on 16 vCPUs (Intel Xeon).", "HSE06 ground state, with core levels and field gradients, in VASP (170 atoms): 3,264 s on 16 vCPUs (Intel Xeon)."]}